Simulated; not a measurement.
{"formula": "Ti3C", "space_group": "Immm", "property": "orbital make-up of the electronic states", "method": {"name": "r²SCAN, with Löwdin's projections of the states", "program": "our DFT code", "known_error": "In our tests on 61 crystals, our DFT code and VASP agreed within 0.05 eV on a centre and 1 point on a share nine times in ten, but another choice of orbitals often changes a share by 10 to 60% of itself, and typically moves a centre by 0.1 eV, or by 0.3 for an early metal's d and 0.7 for a metal's p."}, "notes": ["Our DFT code projects the states on free atoms' orbitals, made orthogonal by Löwdin's method, and our own script averages over energy, so counts and shares are approximate.", "A shell's centre is the mean energy of the middle 80% of its filled states, over all its element's atoms, and its marks are the means around their 10% and 90% points. Its count includes its share of the bonds, so a formally empty shell has one too.", "Energies are from the Fermi level, and states are counted down to −17 eV. A shell may have gaps between its marks, so its centre is a mean and needn't be a level. Weight in a distant band can pull a mark far out, and the centre too.", "Densities of states are of both spins, and are converged to about 5%, except beside narrow peaks and in dips. Those at the Fermi level are averaged over about 0.1 eV, so beside a steep edge they take in its tail.", "The rest of the states lies in shells that aren't named, such as most elements' outer s, or in no orbital, as between the atoms. Most metals' empty p shells aren't projected on, so their neighbours' counts and shares take in part of that weight."], "structure": {"cell": {"a": 3.083, "b": 4.171, "c": 9.084}, "sites": [["Ti", "2a", 0, 0, 0], ["Ti", "4i", 0, 0, 0.343], ["C", "2d", 0.5, 0, 0.5]], "relaxed_in": "r²SCAN", "starting_structure": "a calculated one from the Open Quantum Materials Database"}, "values": {"filled_shells": {"Ti 3d": {"electrons_per_atom": 2.8, "centre_eV": -1.54, "lower_mark_eV": -4.8, "upper_mark_eV": -0.2}, "C 2p": {"electrons_per_atom": 3.4, "centre_eV": -3.55, "lower_mark_eV": -4.7, "upper_mark_eV": -2.0}}, "states_at_the_fermi_level_per_eV_per_atom": 0.9, "mean_states_per_eV_per_atom_in_ranges_from_the_fermi_level": {"−1.5 to 0 eV": 1.05, "−0.3 to 0 eV": 0.95, "0 to 0.3 eV": 0.73, "0 to 1.5 eV": 0.93}, "shares_at_the_fermi_level_percent": {"Ti 3d": 89, "C 2p": 3, "the rest": 8}, "states_at_the_fermi_level_per_eV_per_atom_of_its_element": {"Ti 3d": 1.06, "C 2p": 0.1}}, "ground_state": {"method": "r²SCAN", "program": "our DFT code", "energy_above_hull_meV_per_atom": 80, "magnetic_order": "none"}, "notes_on_the_results": {"notes": ["Within 1.5 eV of the Fermi level the density of states, per eV and atom and averaged over about 0.1 eV, is highest (1.65) at −0.85 eV. It stays above half of that from −1.33 to +0.08 eV. Within 1.5 eV of the Fermi level it is lowest (0.58) at the lower end of that range."]}, "run_times": {"this_property": ["Our DFT code, r²SCAN single point with density of states (4 atoms, 12×12×12 k-mesh, 22×22×22 k-mesh for the density of states): 15 s on 16 vCPUs (AMD EPYC)."]}}